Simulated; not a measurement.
{"formula": "Ca2LaNbO6", "space_group": "R3", "property": "point defect", "of": {"defect": "Zr on La's site"}, "method": {"name": "HSE06 supercell at one k-point, with the atoms held where r²SCAN left them after a search in PBEsol, and corrected for its size", "program": "VASP 6.6.1, with our DFT code for the band gap and the permittivities, and pydefect 0.10.1 for the correction"}, "notes": ["Charges from +1 to −1 were calculated, in a supercell of 60 atoms whose images lie 10.1 Å apart. There, at one mean-value k-point, away from Γ, VASP relaxed ten defect structures with PBEsol, and then, with r²SCAN, the best at each charge that the defect held. A relaxation stops, often at its first step in the second functional, once it is predicted to gain under 4 meV more in the first or 8 meV in the second, and that gain is counted. One that runs out of steps may have up to 50 meV left. The size correction (after Kumagai and Oba) uses a static permittivity of 21.", "Only the nearest neighbours are listed, so longer bonds may be left out.", "In such a compound of Nb, HSE06's gap may be too wide as well as too narrow, and the levels' depths err with it.", "The remaining notes are on the crystal's structure and ground state.", "The crystal lies 60 meV per atom above another structure of this formula, one built by analogy with a form of Ca₂NdNbO₆, in space group Pc.", "In a wide-gap oxide of Ti, V, Nb, Ta, Mo or W, the gap in r²SCAN is typically 0 to 15% below the measured edge of absorption, by our tests."], "caution": "Some of these results are doubtful; see the notes after them.", "values": {"host_band_gap_eV": 5.32, "stable_charges": [1, 0], "further_charges_may_be_stable": true, "transition_levels": [{"charges": "+1/0", "above_valence_band_eV": 4.47, "below_conduction_band_eV": 0.85}]}, "structure": {"cell": {"a": 5.771, "c": 14.967}, "sites": [["Ca", "3a", 0, 0, 0], ["Ca", "3a", 0, 0, 0.4956], ["La", "3a", 0, 0, 0.2241], ["Nb", "3a", 0, 0, 0.71], ["O", "9b", 0.0163, 0.3926, 0.4383], ["O", "9b", 0.066, 0.6712, 0.2839]], "relaxed_in": "r²SCAN", "starting_structure": "a calculated one from the Alexandria database"}, "ground_state": {"method": "r²SCAN", "program": "our DFT code", "energy_above_hull_meV_per_atom": 60, "magnetic_order": "none"}, "notes_on_the_results": {"notes": ["VASP then ran HSE06 on two of the defect's structures and on the perfect cell, with the atoms held. Those are the states that were stable in r²SCAN or might become so, with any other spin that lay lowest in PBEsol but that neither of the two could hold, and the hybrid hasn't tested any other charge. The valence-band top is the perfect cell's highest level, moved by r²SCAN's step from its k-point to the true top, and the gap of 5.3 eV is HSE06's by our DFT code.", "As the Fermi level rises through the gap, the defect's charge goes from +1 to 0. (+1/0) lies 4.47 eV above the valence-band top and 0.85 eV below the conduction-band bottom. No negative state was found to be stable in the gap (but no starting structure put a second electron into the first one's distortion).", "Counting from the valence-band top, the study from r²SCAN's energies, in the same gap, has (+1/0) at 4.32 eV. That study's energy at a charge of 0 isn't plain r²SCAN's, whose self-interaction tends to spread a carrier. The trapped electron's energy is taken from its orbital, as calculated in the same structure without that carrier.", "At a charge of +1, it has 6 O at 2.01 to 2.34 Å, where La had 6 O at 2.30 to 2.58 Å. At a charge of 0, with one unpaired electron and 86% of the atoms' spin on one Nb, it has 6 O at 1.99 to 2.36 Å, where La had 6 O at 2.30 to 2.58 Å.", "With self-interaction taken out, the study in r²SCAN traps an electron 1.00 eV from the conduction-band bottom, at a charge of 0. Methods can differ by half an eV or more on such a carrier, even on one structure.", "Where Zr has a partly filled d or f shell, its levels are less sure, since its structures and spins come from semilocal functionals, and a hybrid too can misplace such a shell. At a charge of −1 the extra electrons spread widely from each of the search's usual starting structures that settled in PBEsol, whose conduction band lies too low. A DX centre isn't ruled out."], "on_the_method": {"known_error": "Twenty donors' levels were 0.13 eV from measured ones on average, but the eight deeper than 0.1 eV were 0.3 off and the worst 1.2."}}, "run_times": {"this_property": ["Our DFT code, r²SCAN single point (10 atoms, 4×4×4 k-mesh): 8 s on 4 vCPUs (AMD EPYC).", "Our DFT code, HSE06 single point with band energies (10 atoms, 50 k-points, bands at 6 k-points): 46 s on 16 vCPUs (AMD EPYC).", "Our DFT code, r²SCAN single point with band energies (10 atoms, 5×5×5 k-mesh, bands at 4 k-points): 9 s on 4 vCPUs (AMD EPYC).", "Our DFT code, r²SCAN DFPT Γ-point phonons, permittivity and Born charges with their ground state (10 atoms, 4×4×4 k-mesh, further k-points of its own for the field's response): 19 s on 16 vCPUs (AMD EPYC).", "pydefect, finite-size charge corrections, 17 runs: 2 to 3 s each on 4 vCPUs, summing to 35 s.", "Its runs, timed or not, include those on the perfect crystal, and the semilocal search for the defect's structures."]}}